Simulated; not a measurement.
{"title": "F• breaking the last Ge–Ge back bond of (*Ge)GeF₃, on Ge(111), with one H on each top Ge atom (after 2 HF)", "sort": "a radical's attack on the last back bond", "process": "chemical etching, by neutral molecules or atoms in a vacuum, with no ions, light or solvent", "equation": "(*Ge)GeF₃ + F(g) → *Ge• + GeF₄(g)", "notation": "A star marks an atom that is bound to the rest of the solid, a dot a dangling bond, and (g) one molecule or atom in the gas.", "surface": "Ge(111), with one H on each top Ge atom. On the reacting Ge atom, F took the place of H. The surface had already been through (*Ge)₃GeF + HF(g) → (*Ge)₂GeF₂ + *GeH. Then came (*Ge)₂GeF₂ + HF(g) → (*Ge)GeF₃ + *GeH. Each earlier step gave the lowest such product that a search found, whatever its barrier.", "molecules": ["F, fluorine atom"], "series": [{"series": "A radical breaks one of a surface atom's bonds (the etchant: F; the atom's end groups: F₃; the atom's bonds to the solid: 1; the atom that the radical attacks: the reacting one; the earlier steps: 2 × HF; the kind of bond: one to the solid)", "what_changes": "the surface and its site", "here": "Ge(111), with one H on each top Ge atom; site 1; (*Ge)GeF₃; bond to *Ge (a back bond)"}, {"series": "A radical breaks one of a surface atom's bonds (the etchant: F; the surface: Ge(111), with one H on each top Ge atom; the site: 1; the atom's end groups at first: F; the atom that the radical attacks: the reacting one; the kind of bond: one to the solid; the earlier steps' gas: HF)", "what_changes": "the number of earlier steps on that atom", "here": "2, (*Ge)GeF₃, bond to *Ge (a back bond)"}, {"series": "A radical breaks one of a surface atom's bonds (the etchant: X; the surface: Ge(111), with one H on each top Ge atom; the site: 1; the bond: to *Ge (a back bond); the atom's end groups: X₃; the atom's bonds to the solid: 1; the atom that the radical attacks: the reacting one; the earlier steps: 2 × HX)", "what_changes": "the halogen X", "here": "F"}], "method": {"slab": "The slab was cut from the bulk crystal, with 3 bilayers and an H-capped back. The lowest bilayer and its H are held. For this record DFT relaxed all but the 27 held atoms of the slab's 76 (Ge₅₄H₁₉F₃), in a periodic cell of 12.00 by 12.00 Å at 120° (1.25 nm²) that is 27.5 Å high.", "dft": "Plane-wave PAW DFT, with a cutoff of 570 eV (around which the plane waves fade out), a 2×2 mesh of k-points shifted from Γ by 0.5 and 0.5 of a step, Gaussian smearing of 0.01 eV and a dipole correction. Each gas is one molecule in a box, at the same cutoff. Structures were converged on r²SCAN+rVV10's own forces, to 0.03 eV/Å unless a doubt says otherwise, by our optimiser, in which a learned potential only chooses the next point. Each energy is then a single point with a search for lower electronic states, magnetic ones included. The values in HSE06-D3(BJ), rev-vdW-DF2 and RPBE are such single points on r²SCAN+rVV10's structures, and not those methods' own minima or saddles. RPBE has no dispersion term, so can put a state that dispersion binds, as it does a large adsorbed molecule, far too high.", "search": "Paths were searched with the potential PET-MAD (PET-MAD-S 1.6, learned from r²SCAN without spin), with D3(BJ) added. From 1 choice of reacting atoms it relaxed 96 poses with the bonds half made, tried to climb from 3 of them to saddles, and drove the bonds from 10 other starts, and found 11 paths, repeats included. The lowest paths, if any, were then tried in DFT. A lower path, or another reaction altogether, may exist. Any barrier between the gas and the path's start wasn't searched for in DFT. Beside those counts, a second search from 22 new starts, with another learned potential, offered DFT no further path. Paths that begin after some other reaction were refused. The lowest product was also sought by a second search, from new starts. DFT's best path from those searches began with the radical already bound, with its top at -3.04 eV from the reactants apart in r²SCAN+rVV10. In a further try DFT led the etchant to the bond along 5 open lines, which PET-MAD had helped to choose. On a line, one of the etchant's atoms was held near points 0.2 Å apart while the rest relaxed roughly, and was then let go. Saddles were sought freely from the humps of any line that ended as asked. Of 5 starts, 5 gave the step's new bonds with no other change, and none took the etchant to another atom or bond. The path that is given came from that try.", "zero_point_terms": "They are harmonic, from the vibrations of 11 atoms at and around the reacting bonds, with all the others held.", "warnings": "The optimiser's points go through the program's interface for dynamics, which can warn of a trajectory's energy whenever the search jumps to an unrelated structure. A real change of electronic state at a given structure shows against its single point, and is then listed as a doubt."}, "known_errors": ["For five abstractions of H from silanes and germane by H or Br atoms in the gas, whose measured activation energies are 0.03 to 0.22 eV, r²SCAN+rVV10 and HSE06-D3(BJ) gave no barrier, and CCSD(T) on r²SCAN+rVV10's paths was 67% too low, so all missed our mark. The highest step of one atom's removal didn't predict the measured activation energies of eight whole etches of Si and SiO₂, and missed our mark. Three of those, all by halogens or their atoms, had a stage for which no path to a stable product was found, and the other five were off by 0.8 eV on average (about 80%).", "In a random 44 steps with a whole barrier, a harder search from another seed moved that by a mean 0.04 eV (3%), and lowered no highest saddle by over 0.05 eV, but in two it found only a barrier 0.3 or 0.5 eV (5 or 48%) higher. Of eight with a partial or stray path, it lowered one by 1.05 eV (75% of those barriers' mean). Of 11 with no barrier, it gave a saddle in one. ", "Energies are electronic ones, extrapolated to no smearing, with no zero-point, thermal or entropy terms and no spin–orbit coupling. They hold for this slab and coverage, and the slab's size wasn't varied for this case.", "A surface that earlier steps prepared may not be in its lowest form. ", "The earlier steps leave the group in a pit, where its neighbours' new atoms can press on it, and its leaving relieves that strain. "], "doubts": ["Semilocal DFT spreads an unpaired electron too widely, which usually lowers a radical's barriers, and can remove them.", "Some of these results are doubtful; see the notes after them."], "reacting_bonds": {"mechanism_searched": "The radical binds to the reacting Ge atom, and the bond parts. An attack on the bond's other atom is another step.", "site_and_mechanism": "directly", "bonds_to_form": ["Ge46–F77"], "bonds_to_break": ["Ge46–Ge40"]}, "outcome": "No barrier was found along this path. DFT followed it to the reacted state. It starts 0.37 eV below the reactants apart, with the gas's nearest atom 3.2 Å from one of the surface's. The etchant was led in along one line, and was let go 2.1 Å from the atom at which it was aimed. From any point to a later one the energy rose by no more than 0.01 eV. The step's largest rise is from the path's end to the products apart. A free etchant may well be drawn to another atom first.", "values": [{"quantity": "barrier from the path's start to its end", "definition": "No saddle was found, in r²SCAN+rVV10. The other methods didn't test that.", "eV": {"r²SCAN+rVV10": 0.0}}, {"quantity": "largest rise", "definition": "Each method's own largest rise from one state to a later one, between the reactants and the products, among the states that it calculated. In r²SCAN+rVV10 it's from the path's end to the products apart.", "eV": {"r²SCAN+rVV10": 0.31, "HSE06-D3(BJ)": 0.32, "rev-vdW-DF2": 0.23, "RPBE": 0.0}, "agreement": "The slab's 3 methods with dispersion span 0.09 eV, or 29% of r²SCAN+rVV10's value.", "zero_point_term_to_add_eV": {"r²SCAN+rVV10": -0.01}}, {"quantity": "reaction energy", "definition": "The energy of the products apart less that of the reactants apart. It's negative where the step releases energy. The surface after was relaxed from this path's end, and may not be in its lowest form.", "eV": {"r²SCAN+rVV10": -2.96, "HSE06-D3(BJ)": -2.73, "rev-vdW-DF2": -3.36, "RPBE": -3.74}, "agreement": "The slab's 3 methods with dispersion agree on the sign, and span 0.63 eV, or 21% of r²SCAN+rVV10's value. RPBE, without dispersion, has the same sign as r²SCAN+rVV10.", "zero_point_term_to_add_eV": {"r²SCAN+rVV10": 0.04}}, {"quantity": "reaction energy before anything leaves", "definition": "The energy of the path's end less that of the reactants apart.", "eV": {"r²SCAN+rVV10": -3.27, "HSE06-D3(BJ)": -3.05, "rev-vdW-DF2": -3.59, "RPBE": -3.54}, "agreement": "The slab's 3 methods with dispersion agree on the sign, and span 0.54 eV, or 17% of r²SCAN+rVV10's value. RPBE, without dispersion, has the same sign as r²SCAN+rVV10.", "zero_point_term_to_add_eV": {"r²SCAN+rVV10": 0.05}}, {"quantity": "desorption energy of what leaves", "definition": "The energy of the products apart less that of the path's end. It includes the surface's relaxation afterwards, and no barrier to it was searched for.", "eV": {"r²SCAN+rVV10": 0.31, "HSE06-D3(BJ)": 0.32, "rev-vdW-DF2": 0.23, "RPBE": -0.2}, "agreement": "The slab's 3 methods with dispersion agree on the sign, and span 0.09 eV, or 29% of r²SCAN+rVV10's value. RPBE, without dispersion, has the opposite sign to r²SCAN+rVV10.", "zero_point_term_to_add_eV": {"r²SCAN+rVV10": -0.01}}], "notes": ["A separate search over sites and conformers found no product of this equation alone that lies more than 0.05 eV below this path's."], "states": {"about": "All of these are r²SCAN+rVV10's, unless a key names another method. An atom's number is its place in the cell, and a bonded neighbour is any atom within about 1.3 times the sum of the covalent radii, which at a saddle can be a mere contact. Energies count from the surface before the step, with any arriving gas far away. Stiff vibrations are the harmonic ones above 1300 cm⁻¹, of the atoms around the reacting bonds alone. Bader's charges are left out where their basins were doubtful, and on a slab with covalent bonds between like atoms, where their signs can mislead. Löwdin's are on another scale, and are too positive by the electrons that their orbitals miss, as their mean shows. Atoms' moments are Hirshfeld's. A slab's gap and edges are those of the whole thin slab at its k-points, surface states and underside included, so they aren't the material's own. Those points omit Γ, so they can overstate even the slab's gap, and serve only to compare states. Where a molecule has no bound empty level, its LUMO is a state of its box. The dipole is the whole cell's, and is positive where its positive end is on top.", "in_order": [{"state": "the surface before the step", "is": "a minimum", "lengths_Å": {"Ge46–Ge40": 2.48}, "stiff_vibrations_per_cm": [2065, 2091], "bonded_neighbours_Å": {"Ge40": "Ge49 2.43, Ge50 2.45, Ge46 2.48, Ge31 2.52", "Ge46": "F72 1.73, F73 1.74, F75 1.74, Ge40 2.48"}, "loewdin_charges_e": {"Ge40": -0.02, "Ge46": 1.41, "mean of all atoms": 0.03}, "gap_eV": {"r²SCAN+rVV10": 1.53, "HSE06-D3(BJ)": 1.9}, "band_edges_from_the_vacuum_eV": {"r²SCAN+rVV10": {"highest_filled": -5.44, "lowest_empty": -3.91}, "HSE06-D3(BJ)": {"highest_filled": -5.63, "lowest_empty": -3.72}}, "dipole_e_Å": -0.48}, {"state": "the arriving gas", "is": "an atom of F", "bonded_neighbours_Å": {"F77": "none"}, "loewdin_charges_e": {"F77": 0.0, "mean of all atoms": 0.0}, "moments_muB": {"molecule": 1.0, "F77": 1.0}}, {"state": "the path's start", "is": "no minimum, but the outer end of the line along which the etchant was led", "energy_eV": -0.37, "lengths_Å": {"Ge46–F77": 3.9, "Ge46–Ge40": 2.47}}, {"state": "the path's end", "is": "a minimum", "energy_eV": -3.27, "lengths_Å": {"Ge46–F77": 1.69, "Ge46–Ge40": 3.96}, "stiff_vibrations_per_cm": [2038, 2042], "bonded_neighbours_Å": {"Ge40": "Ge49 2.44, Ge31 2.45, Ge50 2.46", "Ge46": "F72 1.69, F77 1.69, F75 1.69, F73 1.69", "F77": "Ge46 1.69"}, "loewdin_charges_e": {"Ge40": -0.07, "Ge46": 2.01, "F77": -0.45, "mean of all atoms": 0.03}, "gap_eV": {"r²SCAN+rVV10": 0.0, "HSE06-D3(BJ)": 0.0}, "dipole_e_Å": -0.06}, {"state": "the surface after the step", "is": "a minimum", "stiff_vibrations_per_cm": [2031, 2037], "bonded_neighbours_Å": {"Ge40": "Ge49 2.43, Ge31 2.44, Ge50 2.46"}, "loewdin_charges_e": {"Ge40": -0.04, "mean of all atoms": 0.03}, "gap_eV": {"r²SCAN+rVV10": 0.0, "HSE06-D3(BJ)": 0.0}, "dipole_e_Å": -0.03}, {"state": "the leaving gas", "is": "a molecule of GeF₄", "lengths_Å": {"Ge46–F77": 1.69}, "bonded_neighbours_Å": {"Ge46": "F75 1.69, F72 1.69, F73 1.69, F77 1.69", "F77": "Ge46 1.69"}, "loewdin_charges_e": {"Ge46": 2.04, "F77": -0.45, "mean of all atoms": 0.05}, "homo_lumo_gap_eV": {"r²SCAN+rVV10": 8.29, "HSE06-D3(BJ)": 9.84}}]}, "structures": {"about": "Positions in Å of the reacting groups and the atoms that hold them, with the vacuum along +z. The minima and saddles are r²SCAN+rVV10's. The slab is periodic in its plane, so two bonded atoms may be printed a cell apart.", "the path's start": "Ge31 5.93 8.04 11.72; Ge40 6.18 8.17 14.21; Ge46 4.84 7.54 16.19; Ge49 8.18 6.94 14.87; Ge50 6.10 10.52 14.88; F72 6.04 7.53 17.44; F73 3.92 6.12 16.54; F75 3.79 8.82 16.70; F77 4.36 6.02 19.76", "the path's end": "Ge31 5.99 8.08 11.70; Ge40 5.88 8.00 14.14; Ge46 4.85 7.42 17.92; Ge49 7.96 6.94 14.83; Ge50 5.99 10.36 14.84; F72 6.31 8.25 18.03; F73 5.06 5.95 17.11; F75 3.69 8.37 17.14; F77 4.29 7.09 19.48"}, "notes_on_the_results": {"doubts": ["In the path's end and the surface after the step the total moment doesn't fit the number of electrons, since levels are partly filled over the k-points. That is no true spin state of one reacting site."]}, "run_times": ["r²SCAN+rVV10 relaxation, with the learned potential PET-MAD choosing the steps, 12 runs (72 to 77 atoms): 62 to 8,802 s each on 16 vCPUs (AMD EPYC, AMD EPYC 9755, Intel Xeon).", "r²SCAN+rVV10 single point, with a search for lower electronic states, 17 runs (72 to 77 atoms): 111 to 6,439 s each on 16 vCPUs (AMD EPYC, AMD EPYC 9755, Intel Xeon, Intel Xeon 6975P-C, Intel Xeon Platinum 8259CL).", "search for the lowest product with the learned potential PET-MAD and D3(BJ), 3 runs (74 to 77 atoms): 72 to 173 s each on 16 vCPUs (AMD EPYC).", "r²SCAN+rVV10 relaxation of a molecule in the DFT code, with the learned potential PET-MAD choosing the steps, 5 runs (1 to 5 atoms): 11 to 40 s each on 8 vCPUs (AMD EPYC, AMD EPYC 9755, Intel Xeon).", "r²SCAN+rVV10 single point of a molecule in the DFT code, with a search for lower electronic states, 5 runs (1 to 5 atoms): 15 to 23 s each on 8 vCPUs (AMD EPYC, AMD EPYC 9755).", "relaxations with the learned potential PET-MAD and D3(BJ) (76 atoms): 143 s on 8 vCPUs (AMD EPYC).", "search for the step's paths with the learned potential PET-MAD and D3(BJ) (77 atoms): 677 s on 16 vCPUs (AMD EPYC).", "starts for a second search with the learned potential PET-MAD and D3(BJ) (77 atoms): 134 s on 8 vCPUs (AMD EPYC).", "searches for saddles and their ends with a learned potential, and not DFT (77 atoms): 73 s on one shared H100.", "r²SCAN+rVV10 search for saddles and their ends in the DFT code, with the learned potential PET-MAD choosing the steps (77 atoms): 1,341 s on 16 vCPUs (AMD EPYC).", "first guesses at the step's saddles with the learned potential PET-MAD and D3(BJ) (77 atoms): 134 s on 16 vCPUs (AMD EPYC).", "relaxations with a learned potential, and not DFT (72 atoms): 6 s on one shared H100.", "checks of the proposed structures with the learned potential PET-MAD and D3(BJ) (77 atoms): 35 s on 8 vCPUs (Intel Xeon).", "rev-vdW-DF2 single point of a molecule in the DFT code, with a search for lower electronic states, 2 runs (1 to 5 atoms): 17 to 19 s each on 8 vCPUs (AMD EPYC, Intel Xeon).", "RPBE single point of a molecule in the DFT code, with a search for lower electronic states, 2 runs (1 to 5 atoms): 8 to 11 s each on 8 vCPUs (AMD EPYC).", "HSE06-D3(BJ) single point of a molecule in the DFT code, with a search for lower electronic states, 2 runs (1 to 5 atoms): 10 to 15 s each on 8 vCPUs (AMD EPYC).", "rev-vdW-DF2 single point, with a search for lower electronic states (76 atoms): 160 s on 16 vCPUs (Intel Xeon).", "RPBE single point, with a search for lower electronic states (76 atoms): 152 s on 16 vCPUs (Intel Xeon).", "HSE06-D3(BJ) single point, with a search for lower electronic states (76 atoms): 22 s on one H100.", "rev-vdW-DF2 single points on 4 structures in the DFT code, with a search for lower electronic states (77 atoms): 364 s on 16 vCPUs (AMD EPYC).", "RPBE single points on 4 structures in the DFT code, with a search for lower electronic states (77 atoms): 430 s on 16 vCPUs (AMD EPYC).", "HSE06-D3(BJ) single points on 4 structures in the DFT code, with a search for lower electronic states (77 atoms): 88 s on one H100.", "r²SCAN+rVV10 force constants by finite differences in the DFT code, 7 runs (72 to 77 atoms): 1,479 to 6,892 s each on 16 vCPUs (Intel Xeon, Intel Xeon 6975P-C, Intel Xeon Platinum 8259CL).", "r²SCAN+rVV10 force constants by finite differences in the DFT code, 2 runs (1 to 5 atoms): 24 to 125 s each on 8 vCPUs (AMD EPYC, Intel Xeon).", "search for open lines to the bond with the learned potential PET-MAD and D3(BJ) (77 atoms): 677 s on 16 vCPUs (AMD EPYC).", "r²SCAN+rVV10 search for a direct attack in the DFT code, with the learned potential PET-MAD choosing the steps, 5 runs (77 atoms): 5,103 to 11,836 s each on 16 vCPUs (AMD EPYC, Intel Xeon).", "rev-vdW-DF2 single points on 2 structures in the DFT code, with a search for lower electronic states (77 atoms): 385 s on 16 vCPUs (AMD EPYC 9755).", "RPBE single points on 2 structures in the DFT code, with a search for lower electronic states (77 atoms): 267 s on 16 vCPUs (Intel Xeon 6975P-C).", "HSE06-D3(BJ) single points on 2 structures in the DFT code, with a search for lower electronic states (77 atoms): 50 s on one H100."]}